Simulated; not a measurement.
{"defect": "N in place of O", "place": "0.7 Å into the amorphous HfO₂ from interface 1, amorphous HfO₂ under amorphous SiO₂", "stack": "amorphous HfO₂ on amorphous SiO₂", "series": ["N on the O site in a stack of amorphous HfO₂ on amorphous SiO₂, by its depth at interface 1, amorphous HfO₂ under amorphous SiO₂"], "model": "The clean cell has 225 atoms and is 11.0 × 11.0 Å in the plane. It repeats 12 Å of amorphous HfO₂ and 12 Å of amorphous SiO₂, with no vacuum. The periodic stack has 12 Å of amorphous HfO₂ and 12 Å of amorphous SiO₂, with two abrupt interfaces and no hydrogen. Both glasses were melted and quenched together, with walls to keep their cations from mixing, on the learned potential NEP89, and then annealed on the learned potential PET-MAD, while a restraint kept the layers from polarising along the normal. This one was chosen from 12 that r²SCAN relaxed, by their energies, gaps, built-in fields and odd coordinations. r²SCAN aged it by keeping whichever of 441 local disturbances lowered it, and relaxed its atoms and its period at a fixed area. It is one model of many possible local structures.", "method": "Plane-wave PAW DFT in our DFT code, with waves that fade out about a cutoff of 510 eV and end at 561, the one k-point (¼, ¼, ¼) and 0.01 eV of Gaussian smearing. The meta-GGA r²SCAN and the screened hybrid HSE06 each relaxed all the atoms, at a fixed lattice. The learned potential PET-MAD, which knows no charge, relaxed 48 starts near this site and proposed 12 forms. Rough neutral single points, and then the relaxed states' orbitals, suggested which charges could be stable with the Fermi level between about -0.8 and 6.6 eV on HSE06's scale below. No charge past ±4 was tried, nor past ±2 in a cell that differs from the clean one only by an O atom or an added H. This case is an exception, as its search went on to +5. r²SCAN relaxed the likeliest forms, and some that were built by rule, with the charge +5, +3, +2, +1, 0, −1, −2 or −3. In each charge that it held, it also relaxed any new form among the lowest two that another learned potential found from those forms and 32 or more distortions. That search had two rounds, whose starts and forms are counted together, repeats included. The second had more and other distortions, and handed up to twice as many forms to r²SCAN. There were also starts with the guest bonded to nearby O atoms, as nitrite, sulfite or selenite, and with any H of its own as a proton beside it. In the end, in the model of the images, one Gaussian and its dipole were replaced, unless that gave a lower energy, by three Gaussian charges of either sign, at the defect's centre and 4 Å above and below it, which add up to its own and are fitted to the far atoms' potential. The forms were then ranked again. HSE06 relaxed the lowest of them and further starts, with the charge +5, +4, +3, +2, +1, 0 or −1. Each charge's lowest state was then solved again, in every functional, with a free spin and a search for lower electronic states. A charge counts only if it stays at the defect. Its periodic images are removed by this study's own solution of Komsa and Pasquarello's model, with a Gaussian charge and a fitted dipole between layers of calculated permittivity, lined up at the far atoms. As a check, HSE06 relaxed each state again in a cell of twice the area, without that search. A layer's band edges are calculated apart, in the same functional on a k-mesh, and lined up by the potential at its inner atoms. They are the bulk material's, and lack a thin layer's confinement, though a monolayer's are those of the lone sheet. A crystal's have r²SCAN's shift from spin–orbit coupling, which nothing else has, and a glass's lie in the tails of its bands. No energy has vibrations or temperature.", "known_errors": "Against 10 measured levels of dangling bonds at Si and SiC under SiO₂, HSE06 was 0.58 eV off on average (28% of the gap). That failed our check, as it did no better between like cases than predicting no change. On Si its +1/0 levels were on average 0.31 eV too low (28%), and its 0/−1 levels 0.13 eV too high (12%). On SiC those of a C adatom over a second-layer C, which may not be the measured centre, were 2.01 eV too high (62%). Against 46 measured levels of main-group defects in bulk crystals, placed in the middle of such stacks' channels, HSE06 gave a value for 43, and was 0.13 eV off on average (7% of the gap). That missed our marks, but beat predicting no change between like cases. Against 24 measured levels of transition metals placed likewise, HSE06 was 0.18 eV off on average (13% of the gap). That passed our check. Against 9 measured levels in insulators, which are less surely assigned, HSE06 gave a value for 7, and was 0.54 eV off on average (8% of the insulator's calculated gap), mostly too low. That missed our marks, but beat predicting no change between like cases. Against 36 measured valence offsets at insulators, HSE06 was 0.73 eV off on average (36% of their size), mostly too low. That missed our marks, but beat predicting no change between like cases. HSE06's isotropic hyperfine couplings were a median of 22% from 9 measured ones. That missed our marks, but beat predicting no change between like cases. This stack's HSE06 barrier for holes from amorphous HfO₂ into amorphous SiO₂, as a mean over its interfaces, is 0.37 eV (36%) under the median of 2 laboratories' measurements. A 4×4 k-mesh moved r²SCAN's formation energies of seven defects by up to 0.03 eV (about 1%) in a stack on Si that is 12 Å wide, and a Si vacancy's by 0.18 eV (about 5%) in one of 11 Å. The search for forms had one round unless the method says two, and it can miss a lower one, above all in a glass. After one round, a harder search put some charge over 0.1 eV lower in r²SCAN in 18 of 70 random defects, by 0.55 eV on average (19% of those formation energies) and up to 1.3. After two, a third round did so in 8 of 50 others, by 0.47 eV on average (23% of those formation energies) and up to 1.0. A state with fewer than two unpaired electrons had our DFT code's light search for lower electronic states, and its standard one lowered none of 180 such states. In 139 defects, VASP's r²SCAN levels on the same structures differed by 0.02 eV on average (0.8% of the first layer's HSE06 gap).", "notes": ["In HSE06 these atoms have left their sites in the clean stack, by up to 2.1 Å: in charge +5 and +4, N226. The energies and levels of such a charge include that rearrangement.", "In a cell of twice the area, charge +2 relaxed to other bonds, which is part of its change there.", "In HSE06's charge +5, +4 and +3 the atoms that have moved or rebonded reach nearly or right across the cell, so that form may need its own periodic images. A cell of twice the area gave no check of it.", "In HSE06 the far atoms' potential fits the model of charge +5 poorly, so its correction is less sure.", "A level within about 1 eV of an edge of amorphous HfO₂ may be that of a carrier which the glass traps by itself, beside the defect.", "At a level outside the gap of amorphous HfO₂, one of the two charges would in time give its carrier to those bands. It stays at the defect here, since this thin cell's gap is wider or its own atoms hold it."], "conventions": "Edges, levels and orbitals count from each functional's own valence edge of amorphous HfO₂, where that layer comes nearest to the defect. A formation energy has the Fermi level there, and exchanges atoms with N₂ molecules and O₂ molecules. Atoms keep their numbers in the clean stack. The near atoms' places count from the defect's centre, with z across the layers. Each is at its periodic image nearest that, so a bond may cross the cell's edge. An IAO charge is an atom's charge in our DFT code's intrinsic atomic orbitals. A distortion includes any shift of whole layers against each other, which so small a cell can exaggerate.", "the_site_in_the_clean_stack_in_HSE06": {"atoms": [{"atom": "O71", "bonds_angstrom": ["Si 1.591", "Hf 2.035"], "bond_angles_degrees": [124.6], "iao_charge": -0.89}]}, "band_edges_eV": {"HSE06": {"amorphous HfO₂": {"valence": 0.0, "conduction": 5.55}, "amorphous SiO₂": {"valence": -0.82, "conduction": 6.65}}, "HISS": {"amorphous HfO₂": {"valence": 0.0, "conduction": 6.36}, "amorphous SiO₂": {"valence": -0.93, "conduction": 7.61}}, "TASK": {"amorphous HfO₂": {"valence": 0.0, "conduction": 5.32}, "amorphous SiO₂": {"valence": -0.84, "conduction": 7.66}}, "r²SCAN": {"amorphous HfO₂": {"valence": 0.0, "conduction": 4.44}, "amorphous SiO₂": {"valence": -0.74, "conduction": 5.62}}}, "lowest held charges as the Fermi level rises through the gap of amorphous HfO₂": {"HSE06": ["+5", "+2", "+1", "−1"], "HISS": ["+5", "+2", "+1", "0", "−1"], "TASK": ["+2", "+1", "0", "−1"], "r²SCAN": ["+2", "+1", "0", "−1"]}, "charge_transition_levels": [{"charges": "+5/+4", "eV": {"HSE06": 0.53, "HISS": 0.93, "TASK": 0.01}, "against amorphous HfO₂": {"in the gap": ["HSE06", "HISS", "TASK"]}, "in_HSE06": {"both_charges_can_be_the_lowest": false, "mass_weighted_distortion_angstrom_root_u": 11.8, "note": "The two charges differ in their bonds, so the distortion and any relaxation energy include that rebonding, which may have a barrier.", "from the edges of amorphous HfO₂, eV": {"over_valence": 0.53, "under_conduction": 5.02}, "from the edges of amorphous SiO₂, eV": {"over_valence": 1.35, "under_conduction": 6.12}, "at the fixed atoms of charge +5": {"vertical_level_eV": 2.21, "relaxation_energy_eV": 1.68}}}, {"charges": "+5/+2", "eV": {"HSE06": 0.36, "HISS": 0.81, "TASK": -0.49}, "against amorphous HfO₂": {"in the gap": ["HSE06", "HISS"], "under the valence edge": ["TASK"]}, "in_HSE06": {"both_charges_can_be_the_lowest": true, "mass_weighted_distortion_angstrom_root_u": 37.5, "note": "The two charges differ in their bonds, so the distortion and any relaxation energy include that rebonding, which may have a barrier.", "from the edges of amorphous HfO₂, eV": {"over_valence": 0.36, "under_conduction": 5.2}, "from the edges of amorphous SiO₂, eV": {"over_valence": 1.18, "under_conduction": 6.29}}}, {"charges": "+4/+3", "eV": {"HSE06": 0.91, "HISS": 1.65, "TASK": -0.58}, "against amorphous HfO₂": {"in the gap": ["HSE06", "HISS"], "under the valence edge": ["TASK"]}, "in_HSE06": {"both_charges_can_be_the_lowest": false, "mass_weighted_distortion_angstrom_root_u": 29.1, "note": "The two charges differ in their bonds, so the distortion and any relaxation energy include that rebonding, which may have a barrier.", "from the edges of amorphous HfO₂, eV": {"over_valence": 0.91, "under_conduction": 4.65}, "from the edges of amorphous SiO₂, eV": {"over_valence": 1.73, "under_conduction": 5.74}, "at the fixed atoms of charge +4": {"vertical_level_eV": 3.24, "relaxation_energy_eV": 2.33}}}, {"charges": "+3/+2", "eV": {"HSE06": -0.37, "HISS": -0.15, "TASK": -0.9}, "against amorphous HfO₂": {"under the valence edge": ["HSE06", "HISS", "TASK"]}, "in_HSE06": {"both_charges_can_be_the_lowest": false, "mass_weighted_distortion_angstrom_root_u": 18.4, "note": "The two charges differ in their bonds, so the distortion and any relaxation energy include that rebonding, which may have a barrier.", "from the edges of amorphous HfO₂, eV": {"over_valence": -0.37, "under_conduction": 5.92}, "from the edges of amorphous SiO₂, eV": {"over_valence": 0.46, "under_conduction": 7.02}, "at the fixed atoms of charge +3": {"vertical_level_eV": 1.16, "relaxation_energy_eV": 1.52}}}, {"charges": "+2/+1", "eV": {"HSE06": 0.94, "HISS": 1.45, "TASK": 0.25, "r²SCAN": 0.16}, "against amorphous HfO₂": {"in the gap": ["HSE06", "HISS", "TASK", "r²SCAN"]}, "in_HSE06": {"both_charges_can_be_the_lowest": true, "mass_weighted_distortion_angstrom_root_u": 7.8, "note": "The two charges differ in their bonds, so the distortion and any relaxation energy include that rebonding, which may have a barrier.", "from the edges of amorphous HfO₂, eV": {"over_valence": 0.94, "under_conduction": 4.62}, "from the edges of amorphous SiO₂, eV": {"over_valence": 1.76, "under_conduction": 5.71}, "at the fixed atoms of charge +2": {"vertical_level_eV": 2.73, "relaxation_energy_eV": 1.79}, "eV in a cell of twice the area": 0.98}}, {"charges": "+1/0", "eV": {"HSE06": 1.66, "HISS": 2.04, "TASK": 0.87, "r²SCAN": 0.69}, "against amorphous HfO₂": {"in the gap": ["HSE06", "HISS", "TASK", "r²SCAN"]}, "in_HSE06": {"both_charges_can_be_the_lowest": false, "mass_weighted_distortion_angstrom_root_u": 11.2, "note": "The two charges differ in their bonds, so the distortion and any relaxation energy include that rebonding, which may have a barrier.", "from the edges of amorphous HfO₂, eV": {"over_valence": 1.66, "under_conduction": 3.9}, "from the edges of amorphous SiO₂, eV": {"over_valence": 2.48, "under_conduction": 4.99}, "eV in a cell of twice the area": 1.61}}, {"charges": "+1/−1", "eV": {"HSE06": 1.64, "HISS": 2.16, "TASK": 0.9, "r²SCAN": 0.79}, "against amorphous HfO₂": {"in the gap": ["HSE06", "HISS", "TASK", "r²SCAN"]}, "in_HSE06": {"both_charges_can_be_the_lowest": true, "mass_weighted_distortion_angstrom_root_u": 15.0, "note": "The two charges differ in their bonds, so the distortion and any relaxation energy include that rebonding, which may have a barrier.", "from the edges of amorphous HfO₂, eV": {"over_valence": 1.64, "under_conduction": 3.91}, "from the edges of amorphous SiO₂, eV": {"over_valence": 2.47, "under_conduction": 5.01}, "eV in a cell of twice the area": 1.61}}, {"charges": "0/−1", "eV": {"HSE06": 1.63, "HISS": 2.27, "TASK": 0.93, "r²SCAN": 0.89}, "against amorphous HfO₂": {"in the gap": ["HSE06", "HISS", "TASK", "r²SCAN"]}, "in_HSE06": {"both_charges_can_be_the_lowest": false, "mass_weighted_distortion_angstrom_root_u": 5.0, "from the edges of amorphous HfO₂, eV": {"over_valence": 1.63, "under_conduction": 3.93}, "from the edges of amorphous SiO₂, eV": {"over_valence": 2.45, "under_conduction": 5.02}, "at the fixed atoms of charge 0": {"vertical_level_eV": 3.19, "relaxation_energy_eV": 1.56}, "at the fixed atoms of charge −1": {"vertical_level_eV": 0.17, "relaxation_energy_eV": 1.46}, "eV in a cell of twice the area": 1.62}}], "U = E(q+1) + E(q−1) − 2E(q), in eV, by q": {"+4": {"HSE06": 0.38, "HISS": 0.72, "TASK": -0.59}, "+3": {"HSE06": -1.27, "HISS": -1.8, "TASK": -0.32}, "+2": {"HSE06": 1.3, "HISS": 1.6, "TASK": 1.15}, "+1": {"HSE06": 0.72, "HISS": 0.59, "TASK": 0.63, "r²SCAN": 0.52}, "0": {"HSE06": -0.03, "HISS": 0.23, "TASK": 0.06, "r²SCAN": 0.2}}, "charge_states": [{"charge": "+5", "formation_energy_eV": {"HSE06": 1.8, "HISS": -0.35}, "in_HSE06": {"net_spin_moment_mu_B": 0, "atoms": [{"atom": "N226", "bonds_angstrom": {"O198": 1.191, "O209": 1.286, "Hf19": 2.388}, "bond_angles_degrees": [108.1, 114.8, 131.6], "iao_charge": 0.32}, {"atom": "Hf10", "bonds_angstrom": {"O179": 1.988, "O177": 2.054, "O91": 2.058, "O215": 2.101, "O195": 2.152, "O161": 2.272}, "iao_charge": 1.59, "iao_charge_in_the_clean_stack": 1.6}, {"atom": "O220", "bonds_angstrom": {"Hf17": 2.007, "Hf8": 2.051, "Hf25": 2.052}, "bond_angles_degrees": [108.2, 115.6, 131.9], "iao_charge": -0.73, "iao_charge_in_the_clean_stack": -0.79}, {"atom": "Hf11", "bonds_angstrom": {"O181": 1.99, "O84": 2.022, "O194": 2.126, "O65": 2.134, "O163": 2.193, "O204": 2.199}, "iao_charge": 1.59, "iao_charge_in_the_clean_stack": 1.6}, {"atom": "O69", "bonds_angstrom": {"Hf34": 2.036, "Hf20": 2.096, "Hf8": 2.105}, "bond_angles_degrees": [104.3, 121.8, 123.2], "iao_charge": -0.77, "iao_charge_in_the_clean_stack": -0.83}, {"atom": "Hf14", "bonds_angstrom": {"O64": 1.916, "O160": 2.053, "O98": 2.101, "O43": 2.102, "O86": 2.113, "O50": 2.361}, "iao_charge": 1.53, "iao_charge_in_the_clean_stack": 1.5}, {"atom": "O198", "bonds_angstrom": {"N226": 1.191, "Hf40": 2.345}, "bond_angles_degrees": [131.9], "iao_charge": -0.19, "iao_charge_in_the_clean_stack": -0.81}, {"atom": "Hf19", "bonds_angstrom": {"O100": 1.969, "O43": 1.984, "O47": 2.013, "O193": 2.015, "O83": 2.353, "N226": 2.388}, "iao_charge": 1.51, "iao_charge_in_the_clean_stack": 1.55}], "new_bonds_angstrom": {"Hf10–O161": 2.27, "Hf14–O50": 2.36, "Hf19–O83": 2.35, "Hf19–O193": 2.01, "Hf19–N226": 2.39, "Hf23–O58": 2.3, "Hf23–O191": 2.62, "Hf38–O103": 2.55, "Hf39–O105": 2.3, "Si131–O196": 1.71, "O198–N226": 1.19, "O209–N226": 1.29}, "broken_bonds_angstrom": {"Hf10–O220": 3.47, "Hf11–O69": 3.57, "Hf14–O198": 3.17, "Hf19–O198": 2.98, "Hf19–O209": 3.38, "Hf20–O50": 3.64, "Hf23–O83": 3.32, "Hf25–O198": 2.89, "Hf28–O89": 3.19, "Hf30–O64": 3.3, "Hf34–O193": 3.39, "Hf35–O43": 3.54, "Hf38–O109": 3.1, "Hf39–O84": 2.9}, "largest_move_of_a_host_atom_angstrom": {"within 5 Å": 1.44, "beyond": 0.89}, "localised_orbitals": [{"eV": 1.38, "spin": "both", "filling": 0.0, "share_on_the_near_atoms": 0.98, "largest_shares": {"N226": 0.45, "O198": 0.3, "O209": 0.13}}], "included_correction_for_periodic_images_eV": 1.73, "near_atoms_angstrom": {"Hf19": [0.46, 1.26, -0.55], "O100": [0.43, -0.57, -1.3], "O83": [-0.67, 1.17, 1.5], "O193": [-1.32, 1.25, -1.49], "N226": [2.33, 0.36, 0.64], "O198": [2.72, -0.6, 0.06], "Hf8": [-1.21, -0.62, -2.52], "O43": [1.99, 1.99, -1.59], "Si131": [-0.04, 1.07, 3.08], "O47": [0.0, 3.21, -0.62], "O91": [-1.82, -2.33, -1.48], "O177": [0.85, -3.31, -0.42], "Hf25": [1.64, -2.25, -2.06], "O209": [3.2, 0.91, 1.41], "O61": [-0.5, -0.34, 3.58], "Hf23": [-2.0, 3.19, -0.78], "O76": [1.41, 1.64, 3.21], "O220": [0.01, -2.07, -3.29], "O64": [2.75, -0.84, -2.79], "Hf10": [-1.06, -4.05, -0.64], "O179": [-1.39, -3.87, 1.31], "Si148": [2.86, 0.91, 3.11], "O69": [-3.29, -0.8, -2.78], "Hf14": [3.48, 0.93, -2.62], "O163": [-0.86, 0.21, -4.44], "Hf40": [4.77, -1.74, 0.1], "O50": [4.94, -0.31, -1.24], "Hf34": [-4.57, 0.71, -2.28], "Hf20": [-3.69, -2.82, -2.38], "O161": [-1.67, 4.95, 0.23], "O160": [2.52, 1.6, -4.31], "O195": [-2.96, -4.55, -1.51], "O98": [4.99, 2.23, -1.97], "O215": [-0.39, -5.49, -2.02], "Hf17": [0.25, -2.79, -5.15], "O86": [5.05, 0.34, -3.9], "Hf11": [-2.21, -0.18, -6.12], "O194": [-1.16, -2.02, -6.25], "O181": [-2.64, 1.76, -6.24], "O84": [-4.17, -0.18, -5.62], "O204": [-0.39, 0.2, -7.29], "O65": [-2.83, -1.0, -7.99]}}}, {"charge": "+4", "formation_energy_eV": {"HSE06": 2.33, "HISS": 0.59}, "in_HSE06": {"net_spin_moment_mu_B": 1, "atoms": [{"atom": "N226", "bonds_angstrom": {"O198": 1.305, "O209": 1.335, "Hf19": 2.256}, "bond_angles_degrees": [103.2, 109.3, 126.0], "iao_charge": 0.1}, {"atom": "Hf10", "bonds_angstrom": {"O179": 1.981, "O177": 2.064, "O91": 2.066, "O215": 2.081, "O195": 2.15, "O161": 2.374}, "iao_charge": 1.6, "iao_charge_in_the_clean_stack": 1.6}, {"atom": "O220", "bonds_angstrom": {"Hf17": 2.006, "Hf8": 2.069, "Hf25": 2.079}, "bond_angles_degrees": [108.3, 115.2, 127.7], "iao_charge": -0.74, "iao_charge_in_the_clean_stack": -0.79}, {"atom": "Hf11", "bonds_angstrom": {"O181": 1.977, "O84": 2.014, "O194": 2.116, "O65": 2.128, "O163": 2.209, "O204": 2.223}, "iao_charge": 1.58, "iao_charge_in_the_clean_stack": 1.6}, {"atom": "O69", "bonds_angstrom": {"Hf34": 2.036, "Hf20": 2.088, "Hf8": 2.11}, "bond_angles_degrees": [103.9, 120.6, 120.9], "iao_charge": -0.77, "iao_charge_in_the_clean_stack": -0.83}, {"atom": "Hf17", "bonds_angstrom": {"O194": 1.939, "O220": 2.006, "O219": 2.016, "O56": 2.054, "O211": 2.082}, "iao_charge": 1.56, "iao_charge_in_the_clean_stack": 1.56}, {"atom": "O78", "bonds_angstrom": {"Hf25": 1.972, "Hf3": 1.988}, "bond_angles_degrees": [109.1], "iao_charge": -0.75, "iao_charge_in_the_clean_stack": -0.78}, {"atom": "Hf19", "bonds_angstrom": {"O43": 1.98, "O100": 1.98, "O47": 1.999, "O193": 2.047, "N226": 2.256, "O83": 2.511}, "iao_charge": 1.53, "iao_charge_in_the_clean_stack": 1.55}], "new_bonds_angstrom": {"Hf10–O161": 2.37, "Hf14–O50": 2.32, "Hf19–O83": 2.51, "Hf19–O193": 2.05, "Hf19–N226": 2.26, "Hf23–O58": 2.29, "Hf23–O191": 2.78, "Hf39–O105": 2.28, "Si131–O196": 1.72, "O198–N226": 1.3, "O209–N226": 1.34}, "broken_bonds_angstrom": {"Hf10–O220": 3.33, "Hf11–O69": 3.41, "Hf17–O78": 2.87, "Hf19–O198": 2.85, "Hf19–O209": 3.23, "Hf20–O50": 3.3, "Hf23–O83": 3.21, "Hf28–O89": 3.18, "Hf34–O193": 3.36, "Hf35–O43": 3.32, "Hf39–O84": 2.86}, "largest_move_of_a_host_atom_angstrom": {"within 5 Å": 1.4, "beyond": 0.93}, "hirshfeld_spins": {"N226": 0.54, "O198": 0.19, "O209": 0.16}, "hyperfine_couplings_MHz": [{"atom": "N226", "isotope": "N-14", "isotropic": 43.8, "principal_values": [5.5, 6.8, 118.9]}, {"atom": "O198", "isotope": "O-17", "isotropic": -17.1, "principal_values": [-83.0, 14.5, 17.1]}, {"atom": "O209", "isotope": "O-17", "isotropic": -16.2, "principal_values": [-72.0, 10.9, 12.4]}, {"atom": "Hf19", "isotope": "Hf-177", "isotropic": 15.6, "principal_values": [10.8, 11.4, 24.7]}], "localised_orbitals": [{"eV": -0.73, "spin": "up", "filling": 1.0, "share_on_the_near_atoms": 0.83, "largest_shares": {"N226": 0.37, "O198": 0.2, "O209": 0.17}}, {"eV": 2.62, "spin": "down", "filling": 0.0, "share_on_the_near_atoms": 0.95, "largest_shares": {"N226": 0.51, "O198": 0.17, "O209": 0.14}}], "included_correction_for_periodic_images_eV": 1.15, "near_atoms_angstrom": {"Hf19": [0.67, 1.27, -0.63], "O100": [0.81, -0.32, -1.79], "O83": [-0.68, 1.17, 1.49], "O193": [-1.22, 1.16, -1.39], "N226": [2.33, 0.27, 0.54], "Hf8": [-1.09, -0.61, -2.56], "O198": [2.98, -0.39, -0.38], "O91": [-1.73, -2.23, -1.4], "Si131": [-0.02, 1.07, 3.04], "O47": [0.1, 3.19, -0.64], "O177": [0.94, -3.16, -0.52], "O43": [2.14, 2.13, -1.64], "O209": [3.2, 0.89, 1.34], "Hf25": [1.85, -2.19, -2.2], "O61": [-0.5, -0.31, 3.59], "Hf23": [-1.9, 3.15, -0.73], "O76": [1.43, 1.64, 3.14], "O220": [0.07, -2.16, -3.27], "Hf10": [-0.94, -4.0, -0.68], "Si148": [2.87, 0.89, 2.99], "O179": [-1.2, -3.9, 1.28], "O69": [-3.17, -0.77, -2.85], "O163": [-0.85, 0.18, -4.45], "Hf34": [-4.43, 0.75, -2.31], "Hf20": [-3.6, -2.74, -2.31], "O161": [-1.58, 4.91, 0.23], "O78": [2.23, -3.75, -3.35], "O195": [-2.88, -4.49, -1.46], "O215": [-0.32, -5.47, -2.01], "O56": [1.36, -1.2, -5.58], "Hf17": [0.2, -2.84, -5.15], "O219": [-0.41, -4.63, -4.47], "Hf11": [-2.27, -0.24, -6.09], "O194": [-1.22, -2.07, -6.22], "Hf3": [4.09, -4.37, -3.01], "O181": [-2.64, 1.7, -6.21], "O84": [-4.22, -0.2, -5.6], "O204": [-0.44, 0.15, -7.3], "O211": [1.23, -4.17, -6.37], "O65": [-2.89, -1.03, -7.96]}}}, {"charge": "+3", "formation_energy_eV": {"HSE06": 3.23, "HISS": 2.24}, "in_HSE06": {"net_spin_moment_mu_B": 0, "atoms": [{"atom": "N226", "bonds_angstrom": {"O209": 1.211, "Si131": 1.882, "Hf19": 2.304}, "bond_angles_degrees": [107.6, 112.7, 136.1], "iao_charge": -0.08}, {"atom": "Hf9", "bonds_angstrom": {"O184": 2.034, "O160": 2.059, "O56": 2.06, "O113": 2.146, "O100": 2.191, "O163": 2.245}, "iao_charge": 1.61, "iao_charge_in_the_clean_stack": 1.58}, {"atom": "O204", "bonds_angstrom": {"Hf13": 2.067, "Hf12": 2.069, "Hf11": 2.154}, "bond_angles_degrees": [91.0, 131.6, 133.9], "iao_charge": -0.77, "iao_charge_in_the_clean_stack": -0.78}, {"atom": "Hf11", "bonds_angstrom": {"O181": 2.007, "O84": 2.034, "O163": 2.079, "O65": 2.151, "O204": 2.154, "O194": 2.156}, "iao_charge": 1.59, "iao_charge_in_the_clean_stack": 1.6}, {"atom": "O69", "bonds_angstrom": {"Hf34": 2.038, "Hf8": 2.075, "Hf20": 2.107}, "bond_angles_degrees": [103.3, 114.7, 122.3], "iao_charge": -0.76, "iao_charge_in_the_clean_stack": -0.83}, {"atom": "Hf17", "bonds_angstrom": {"O194": 1.942, "O219": 2.02, "O56": 2.028, "O220": 2.077, "O211": 2.084}, "iao_charge": 1.56, "iao_charge_in_the_clean_stack": 1.56}, {"atom": "O78", "bonds_angstrom": {"Hf25": 1.959, "Hf3": 1.979}, "bond_angles_degrees": [112.1], "iao_charge": -0.74, "iao_charge_in_the_clean_stack": -0.78}, {"atom": "Hf19", "bonds_angstrom": {"O43": 1.981, "O100": 1.994, "O47": 2.044, "O198": 2.056, "O193": 2.125, "N226": 2.304}, "iao_charge": 1.44, "iao_charge_in_the_clean_stack": 1.55}], "new_bonds_angstrom": {"Hf9–O100": 2.19, "Hf14–O50": 2.23, "Hf19–O193": 2.13, "Hf19–N226": 2.3, "Hf39–O105": 2.27, "O44–Si136": 1.89, "Si131–N226": 1.88, "O209–N226": 1.21}, "broken_bonds_angstrom": {"Hf9–O204": 3.0, "Hf11–O69": 3.54, "Hf17–O78": 3.03, "Hf19–O209": 2.91, "Hf20–O50": 3.42, "Hf28–O89": 3.2, "Hf34–O193": 3.3, "Hf40–O198": 3.0}, "largest_move_of_a_host_atom_angstrom": {"within 5 Å": 1.02, "beyond": 0.6}, "localised_orbitals": [{"eV": 0.27, "spin": "both", "filling": 0.0, "share_on_the_near_atoms": 0.98, "largest_shares": {"N226": 0.52, "O209": 0.34}}], "included_correction_for_periodic_images_eV": 0.78, "near_atoms_angstrom": {"N226": [1.06, 0.6, 0.91], "O193": [-0.99, 0.95, -1.41], "Hf19": [1.11, 1.21, -1.31], "Si131": [-0.23, 0.58, 2.28], "O83": [-1.27, 1.58, 1.6], "O209": [2.19, 0.66, 1.33], "O61": [-0.8, -0.85, 2.6], "O198": [2.62, -0.18, -1.14], "O177": [1.11, -2.72, -0.64], "O91": [-1.71, -2.03, -1.41], "Hf8": [-1.09, -0.56, -2.78], "O47": [0.38, 3.05, -0.77], "O100": [0.95, 0.19, -3.01], "Hf23": [-1.62, 2.9, -0.55], "O76": [0.82, 1.14, 3.37], "Hf25": [2.06, -1.89, -2.42], "O220": [0.12, -2.18, -3.2], "O43": [2.56, 2.42, -1.93], "Si148": [2.36, 0.71, 3.23], "O69": [-3.15, -0.74, -2.92], "O163": [-0.96, 0.07, -4.69], "Hf34": [-4.2, 0.84, -2.17], "Hf20": [-3.51, -2.73, -2.3], "Hf9": [1.14, 0.72, -5.13], "O160": [2.86, 1.56, -4.37], "O78": [2.4, -3.61, -3.3], "O56": [1.36, -1.29, -5.54], "Hf17": [0.13, -2.86, -5.16], "O219": [-0.29, -4.67, -4.37], "O184": [0.58, 2.42, -6.09], "Hf11": [-2.24, -0.22, -6.3], "Hf3": [4.26, -4.24, -3.02], "O194": [-1.24, -2.13, -6.33], "O181": [-2.62, 1.75, -6.18], "O84": [-4.21, -0.17, -5.79], "O113": [2.18, 0.53, -7.0], "O204": [-0.51, 0.07, -7.56], "O211": [1.28, -4.16, -6.32], "Hf13": [0.65, 1.71, -8.05], "O65": [-2.9, -1.15, -8.12], "Hf12": [-0.92, -1.68, -8.59]}}}, {"charge": "+2", "formation_energy_eV": {"HSE06": 2.87, "HISS": 2.09, "r²SCAN": 4.54}, "in_HSE06": {"net_spin_moment_mu_B": 1, "atoms": [{"atom": "N226", "bonds_angstrom": {"O209": 1.357, "Si131": 1.779, "Hf19": 2.218}, "bond_angles_degrees": [71.1, 108.9, 149.1], "iao_charge": -0.34}, {"atom": "Hf11", "bonds_angstrom": {"O181": 1.998, "O84": 2.049, "O194": 2.131, "O163": 2.136, "O204": 2.15, "O65": 2.184}, "iao_charge": 1.6, "iao_charge_in_the_clean_stack": 1.6}, {"atom": "O69", "bonds_angstrom": {"Hf8": 2.083, "Hf20": 2.109, "Hf34": 2.124}, "bond_angles_degrees": [97.6, 103.4, 112.1], "iao_charge": -0.78, "iao_charge_in_the_clean_stack": -0.83}, {"atom": "Hf20", "bonds_angstrom": {"O106": 2.084, "O222": 2.103, "O69": 2.109, "O109": 2.116, "O195": 2.119, "O91": 2.136}, "iao_charge": 1.57, "iao_charge_in_the_clean_stack": 1.57}, {"atom": "O50", "bonds_angstrom": {"Hf40": 1.996, "Hf34": 2.055, "Hf14": 2.341}, "bond_angles_degrees": [90.8, 107.7, 147.7], "iao_charge": -0.77, "iao_charge_in_the_clean_stack": -0.78}, {"atom": "Hf28", "bonds_angstrom": {"O75": 2.004, "O115": 2.026, "O216": 2.034, "O183": 2.049, "O92": 2.117, "O212": 2.371}, "iao_charge": 1.59, "iao_charge_in_the_clean_stack": 1.59}, {"atom": "O89", "bonds_angstrom": {"Hf26": 1.98, "Hf2": 2.226, "Hf31": 2.233}, "bond_angles_degrees": [88.3, 109.5, 147.9], "iao_charge": -0.77, "iao_charge_in_the_clean_stack": -0.8}], "new_bonds_angstrom": {"Hf14–O50": 2.34, "Hf19–N226": 2.22, "Si131–N226": 1.78, "O209–N226": 1.36}, "broken_bonds_angstrom": {"Hf11–O69": 3.12, "Hf20–O50": 2.87, "Hf28–O89": 2.94}, "largest_move_of_a_host_atom_angstrom": {"within 5 Å": 0.88, "beyond": 0.48}, "hirshfeld_spins": {"N226": 0.62, "O209": 0.25}, "hyperfine_couplings_MHz": [{"atom": "O209", "isotope": "O-17", "isotropic": -30.7, "principal_values": [-123.8, 14.4, 17.4]}, {"atom": "N226", "isotope": "N-14", "isotropic": 37.1, "principal_values": [-1.4, 0.0, 112.8]}, {"atom": "O83", "isotope": "O-17", "isotropic": -16.5, "principal_values": [-23.0, -13.3, -13.1]}, {"atom": "Si131", "isotope": "Si-29", "isotropic": 14.1, "principal_values": [10.3, 15.4, 16.5]}], "localised_orbitals": [{"eV": 1.97, "spin": "down", "filling": 0.0, "share_on_the_near_atoms": 0.98, "largest_shares": {"N226": 0.6, "O209": 0.23}}], "included_correction_for_periodic_images_eV": 0.39, "near_atoms_angstrom": {"N226": [0.73, 0.34, 0.97], "Hf19": [1.69, 1.14, -0.87], "Si131": [-0.38, 0.58, 2.34], "O209": [1.95, 0.84, 1.29], "O100": [1.0, -0.02, -2.28], "O193": [-1.67, 0.97, -1.62], "O83": [-1.42, 1.61, 1.66], "O47": [0.42, 2.75, -0.86], "Hf8": [-0.98, -0.59, -2.68], "O91": [-1.73, -2.02, -1.35], "O177": [1.13, -2.82, -0.62], "O61": [-1.02, -0.76, 2.86], "Hf23": [-1.61, 2.82, -0.57], "O198": [3.25, -0.25, -0.92], "O76": [0.66, 1.25, 3.39], "Hf25": [2.14, -1.96, -2.31], "Si148": [2.2, 0.94, 3.04], "Hf34": [-3.75, 0.84, -2.11], "O69": [-2.99, -0.82, -3.2], "O163": [-0.68, 0.16, -4.56], "Hf14": [4.15, 0.79, -2.63], "Hf20": [-3.51, -2.66, -2.33], "Hf40": [4.88, -1.47, -0.05], "O195": [-2.68, -4.4, -1.45], "O50": [-5.22, -0.49, -1.53], "O222": [-4.65, -2.82, -0.56], "O106": [-2.71, -3.69, -3.95], "Hf11": [-2.07, -0.26, -6.13], "O194": [-1.08, -2.14, -6.19], "O181": [-2.51, 1.69, -6.12], "O109": [-5.23, -2.85, -3.55], "O84": [-4.11, -0.27, -5.97], "O204": [-0.37, 0.07, -7.41], "O65": [-2.72, -1.11, -8.03], "Hf2": [3.46, -4.56, -6.53], "O92": [2.56, 2.5, -8.58], "Hf26": [0.61, -4.71, -8.44], "O89": [2.57, -5.02, -8.51], "O212": [0.35, 2.1, -10.11], "O183": [0.4, 4.55, -9.55], "Hf28": [2.1, 3.68, -10.28], "Hf31": [4.53, -4.5, -9.44], "O216": [3.07, 2.07, -11.07], "O115": [3.88, 4.64, -10.23], "O75": [1.74, 4.42, -12.11]}}, "change of HSE06's formation energy in a cell of twice the area, eV": -0.03}, {"charge": "+1", "formation_energy_eV": {"HSE06": 3.8, "HISS": 3.53, "r²SCAN": 4.7}, "in_HSE06": {"net_spin_moment_mu_B": 0, "atoms": [{"atom": "N226", "bonds_angstrom": {"O209": 1.539, "Si131": 1.713, "Hf19": 2.093}, "bond_angles_degrees": [67.8, 104.6, 137.1], "iao_charge": -0.67}], "new_bonds_angstrom": {"Hf19–N226": 2.09, "Si131–N226": 1.71, "O209–N226": 1.54}, "largest_move_of_a_host_atom_angstrom": {"within 5 Å": 0.6, "beyond": 0.17}, "localised_orbitals": [{"eV": 0.05, "spin": "both", "filling": 1.0, "share_on_the_near_atoms": 0.96, "largest_shares": {"N226": 0.61, "O209": 0.2}}], "included_correction_for_periodic_images_eV": 0.09, "near_atoms_angstrom": {"N226": [0.93, 0.2, 0.94], "Hf19": [1.73, 1.14, -0.75], "Si131": [-0.21, 0.58, 2.16], "O100": [1.02, -0.08, -2.14], "O193": [-1.7, 0.97, -1.65], "O83": [-1.35, 1.61, 1.58], "O209": [2.16, 1.07, 1.28], "Hf8": [-0.95, -0.59, -2.64], "O47": [0.39, 2.71, -0.88], "O91": [-1.79, -1.98, -1.33], "O61": [-0.95, -0.72, 2.76], "O177": [1.12, -2.87, -0.62], "Hf23": [-1.62, 2.78, -0.53], "O198": [3.42, -0.18, -0.97], "O76": [0.71, 1.29, 3.31], "Hf25": [2.13, -1.96, -2.27], "Si148": [2.26, 0.97, 2.96]}}, "change of HSE06's formation energy in a cell of twice the area, eV": 0.01, "higher_forms_without_the_electronic_search": {"HSE06": [{"eV_higher": 0.07, "net_spin_moment_mu_B": 0, "new_bonds_angstrom": {"Hf19–N226": 2.0, "Si131–O209": 1.67, "Si148–N226": 1.71, "O209–N226": 1.53}, "broken_bonds_angstrom": {"Si148–O209": 2.54}}], "r²SCAN": [{"eV_higher": 0.07, "net_spin_moment_mu_B": 0, "new_bonds_angstrom": {"Hf19–N226": 2.01, "Si131–O209": 1.67, "Si148–N226": 1.71, "O209–N226": 1.57}, "broken_bonds_angstrom": {"Si148–O209": 2.55}}, {"eV_higher": 0.35, "net_spin_moment_mu_B": 0, "new_bonds_angstrom": {"Hf9–O100": 2.34, "Hf14–O50": 2.26, "Hf19–N226": 2.16, "Hf39–O105": 2.3, "Si131–N226": 1.76, "O193–N226": 1.52}, "broken_bonds_angstrom": {"Hf9–O204": 3.06, "Hf11–O69": 3.38, "Hf20–O50": 3.16, "Hf28–O89": 3.18, "Hf34–O193": 2.9}}, {"eV_higher": 0.41, "net_spin_moment_mu_B": 0, "new_bonds_angstrom": {"Hf19–O48": 2.23, "Hf19–N226": 2.12, "O44–Si136": 1.7, "O48–N226": 1.55, "Si131–N226": 1.7}, "broken_bonds_angstrom": {"Hf40–O207": 2.85, "O48–Si136": 3.52}}, {"eV_higher": 0.49, "net_spin_moment_mu_B": 2, "new_bonds_angstrom": {"Hf19–N226": 2.27, "Hf39–O105": 2.22, "Si131–N226": 1.77}, "broken_bonds_angstrom": {"Hf28–O89": 3.24}}, {"eV_higher": 1.02, "net_spin_moment_mu_B": 0, "new_bonds_angstrom": {"Hf19–N226": 2.2, "Si131–N226": 1.79, "Si148–N226": 1.81, "O209–N226": 1.54}, "broken_bonds_angstrom": {"Si148–O209": 2.39}}]}}, {"charge": "0", "formation_energy_eV": {"HSE06": 5.46, "HISS": 5.58, "r²SCAN": 5.38}, "in_HSE06": {"net_spin_moment_mu_B": 1, "atoms": [{"atom": "N226", "bonds_angstrom": {"Si131": 1.721, "Hf19": 2.191, "Hf8": 2.566}, "bond_angles_degrees": [93.4, 113.4, 147.4], "iao_charge": -0.77}], "new_bonds_angstrom": {"Hf8–N226": 2.57, "Hf19–N226": 2.19, "Si131–N226": 1.72}, "largest_move_of_a_host_atom_angstrom": {"within 5 Å": 0.34, "beyond": 0.36}, "hirshfeld_spins": {"N226": 0.75}, "hyperfine_couplings_MHz": [{"atom": "N226", "isotope": "N-14", "isotropic": 24.0, "principal_values": [-15.2, -14.3, 101.6]}, {"atom": "Si131", "isotope": "Si-29", "isotropic": 35.5, "principal_values": [32.8, 36.0, 37.7]}, {"atom": "O83", "isotope": "O-17", "isotropic": -23.0, "principal_values": [-31.1, -19.1, -18.9]}, {"atom": "Hf19", "isotope": "Hf-177", "isotropic": -21.0, "principal_values": [-22.8, -21.0, -19.1]}], "localised_orbitals": [{"eV": -0.19, "spin": "down", "filling": 1.0, "share_on_the_near_atoms": 0.57, "largest_shares": {"N226": 0.37, "O119": 0.07, "O43": 0.06}}, {"eV": 2.77, "spin": "down", "filling": 0.0, "share_on_the_near_atoms": 0.96, "largest_shares": {"N226": 0.68}}], "included_correction_for_periodic_images_eV": 0.0, "near_atoms_angstrom": {"N226": [0.0, 0.0, 0.0], "Si131": [-0.41, 0.34, 1.64], "Hf19": [1.75, 1.12, -0.71], "Hf8": [-0.83, -0.51, -2.38], "O83": [-1.48, 1.57, 1.4], "O100": [1.23, -0.01, -2.4], "O193": [-1.77, 1.12, -1.76], "O61": [-1.03, -0.89, 2.47], "O47": [0.39, 2.71, -0.84], "O76": [0.69, 1.02, 2.62], "O91": [-1.8, -1.97, -1.28], "O209": [2.64, 1.0, 1.01], "O177": [1.17, -2.81, -0.58], "Hf23": [-1.65, 2.81, -0.54], "Si148": [2.31, 0.9, 2.57], "O198": [3.42, -0.31, -1.07], "Hf25": [2.19, -1.92, -2.28]}}, "change of HSE06's formation energy in a cell of twice the area, eV": -0.04}, {"charge": "−1", "formation_energy_eV": {"HSE06": 7.09, "HISS": 7.85, "r²SCAN": 6.27}, "in_HSE06": {"net_spin_moment_mu_B": 0, "atoms": [{"atom": "N226", "bonds_angstrom": {"Si131": 1.671, "Hf19": 2.051, "Hf8": 2.259}, "bond_angles_degrees": [98.8, 111.5, 142.6], "iao_charge": -1.06}], "new_bonds_angstrom": {"Hf8–N226": 2.26, "Hf9–O100": 2.71, "Hf19–N226": 2.05, "Si131–N226": 1.67}, "largest_move_of_a_host_atom_angstrom": {"within 5 Å": 0.47, "beyond": 0.39}, "localised_orbitals": [{"eV": 0.19, "spin": "both", "filling": 1.0, "share_on_the_near_atoms": 0.62, "largest_shares": {"N226": 0.39, "O43": 0.08, "O97": 0.07}}, {"eV": 0.62, "spin": "both", "filling": 1.0, "share_on_the_near_atoms": 0.93, "largest_shares": {"N226": 0.63}}], "included_correction_for_periodic_images_eV": 0.05, "near_atoms_angstrom": {"N226": [0.08, -0.02, -0.17], "Si131": [-0.37, 0.27, 1.41], "Hf19": [1.7, 1.11, -0.71], "Hf8": [-0.75, -0.44, -2.23], "O83": [-1.47, 1.53, 1.33], "O61": [-1.01, -0.91, 2.34], "O76": [0.71, 0.97, 2.44], "O100": [1.31, 0.04, -2.54], "O193": [-1.84, 1.17, -1.87], "O47": [0.39, 2.75, -0.88], "O91": [-1.82, -1.94, -1.26], "O209": [2.73, 1.1, 0.94], "O177": [1.2, -2.9, -0.61], "Hf23": [-1.63, 2.77, -0.56], "Si148": [2.32, 0.92, 2.48], "O198": [3.41, -0.35, -1.07], "Hf25": [2.18, -1.91, -2.26]}}, "change of HSE06's formation energy in a cell of twice the area, eV": -0.05}], "to_add_to_HSE06's_formation_energies_eV": {"with O from amorphous HfO₂ that is in equilibrium with the element Hf": -5.2}, "charges_tried_and_not_held": {"r²SCAN": {"+5": "the charge or a change of bonds went elsewhere in the stack", "+3": "a hole lay in the stack's own filled states, wholly or in part", "−2": "an electron lay in the stack's own empty states, wholly or in part", "−3": "an electron lay in the stack's own empty states, wholly or in part"}}, "agreement_of_the_functionals": {"formation_energies_of_one_sign": "6 of 7"}, "run_times": ["r²SCAN relaxation in our DFT code, 28 runs (225 atoms): 109 to 1,913 s each on 16 vCPUs (AMD EPYC, AMD EPYC 9755, AMD EPYC 9R45, Intel Xeon).", "search of the defect's forms with the learned potential PET-MAD, 2 runs (225 atoms): 227 to 263 s each on 16 vCPUs (AMD EPYC).", "r²SCAN single point with a search for lower states in our DFT code, 5 runs (225 atoms): 203 to 656 s each on 16 vCPUs (AMD EPYC, Intel Xeon).", "r²SCAN rough single points on the proposed forms in our DFT code, 2 runs (225 atoms): 196 to 288 s each on 16 vCPUs (AMD EPYC 9755).", "relaxations with a learned potential, and not DFT, 8 runs (225 atoms): 6 to 15 s each on one shared H100.", "HSE06 relaxation in our DFT code, 5 runs (225 atoms): 633 to 2,430 s each on 16 vCPUs (AMD EPYC, AMD EPYC 9755, Intel Xeon).", "HSE06 single point with a search for lower states in our DFT code (225 atoms): 48 s on one H200.", "HSE06 relaxation in our DFT code, 2 runs (225 atoms): 971 to 1,376 s each on 32 vCPUs (Intel Xeon).", "HSE06 single point with a search for lower states in our DFT code, 5 runs (225 atoms): 1,208 to 1,446 s each on 32 vCPUs (AMD EPYC, Intel Xeon).", "HSE06 relaxation in our DFT code, 13 runs (225 to 450 atoms): 43 to 178 s each on one H100.", "r²SCAN relaxation in our DFT code, 4 runs (225 atoms): 20 to 30 s each on one H100.", "HSE06 single point with a search for lower states in our DFT code, 9 runs (225 atoms): 42 to 169 s each on one H100.", "HISS single point with a search for lower states in our DFT code, 7 runs (225 atoms): 60 to 116 s each on one H100.", "HISS single point with a search for lower states in our DFT code (225 atoms): 75 s on one H200.", "TASK single point with a search for lower states in our DFT code, 3 runs (225 atoms): 15 to 22 s each on one H100.", "TASK single point with a search for lower states in our DFT code, 5 runs (225 atoms): 191 to 1,181 s each on 16 vCPUs (AMD EPYC, Intel Xeon)."]}